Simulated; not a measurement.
{"formula": "PbCl2", "space_group": "Pnma", "property": "Seebeck coefficient against doping and temperature", "of": {"carriers": "electrons"}, "method": {"name": "Boltzmann equation at a constant relaxation time, on HSE06's bands with spin–orbit coupling, as our own script fitted them to its levels and r²SCAN's", "program": "The DFT code and BoltzTraP2 26.3.1", "known_error": "In our only tests with gaps over 1 eV in r²SCAN, on three oxides and TiCoSb, whose gaps reach 2.2 eV, it fell short of all 14 measured coefficients, typically by a third. Our checks add no k-points between the lines that a note describes, so a value can occasionally be off by several times what they show, above all where many bands cross near an edge, as in a supercell."}, "notes": ["Each mass is that of one parabolic band with as many electrons and the same conductivity or Seebeck coefficient.", "The values without an axis are for grains of all orientations side by side.", "While one sign of carrier conducts, the coefficient depends on how the relaxation time changes with energy, and not on its length. The second set of values has scattering in proportion to the density of states, which in doped crystals missed measurements by more, nearly always falling short, and sometimes had the wrong sign.", "Doping only moves the Fermi level in the static crystal's bands, which is crude at 10²¹ per cm³. Phonon drag and polarons are left out, and whether the crystal can be so doped or so heated isn't calculated.", "The remaining notes are on the crystal's structure and ground state.", "Without spin–orbit coupling, the gap in r²SCAN+rVV10 of a halide of Tl or Pb is typically about 10% too narrow.", "With spin–orbit coupling a gap in r²SCAN+rVV10 is usually too narrow, so it needn't be nearer the real one than the gap without."], "caution": "Some of these results are doubtful; see the notes after them.", "structure": {"cell": {"a": 7.564, "b": 4.52, "c": 9.05}, "sites": [["Pb", "4c", 0.2382, 0.25, 0.0966], ["Cl", "4c", 0.0207, 0.25, 0.8382], ["Cl", "4c", 0.1422, 0.25, 0.4247]], "relaxed_in": "r²SCAN+rVV10", "starting_structure": "a measured one from the Crystallography Open Database"}, "values": {"net_doping_per_cm3": [1e+18, 1e+19, 1e+20, 1e+21], "seebeck_coefficient_microvolt_per_K": {"300 K": [-687, -489, -295, -125], "600 K": [-770, -571, -374, -181], "900 K": [-806, -608, -410, -212]}, "seebeck_coefficient_with_scattering_by_density_of_states_microvolt_per_K": {"300 K": [-621, -424, -236, -113], "600 K": [-741, -543, -348, -169], "900 K": [-788, -590, -392, -199]}, "seebeck_coefficient_by_axis_microvolt_per_K": {"a": {"300 K": [-665, -467, -277, -132], "600 K": [-774, -576, -379, -192], "900 K": [-823, -625, -427, -233]}, "b": {"300 K": [-681, -483, -288, -111], "600 K": [-758, -560, -362, -170], "900 K": [-797, -599, -400, -205]}, "c": {"300 K": [-724, -525, -329, -149], "600 K": [-790, -592, -394, -193], "900 K": [-812, -613, -414, -212]}}, "conductivity_over_relaxation_time_1e18_per_ohm_m_s": {"300 K": [0.0091, 0.091, 0.89, 8.1], "600 K": [0.0082, 0.082, 0.82, 8.0], "900 K": [0.0079, 0.079, 0.79, 7.7]}, "conductivity_over_relaxation_time_by_axis_1e18_per_ohm_m_s": {"a": {"300 K": [0.0053, 0.053, 0.5, 4.1], "600 K": [0.0045, 0.045, 0.45, 4.4], "900 K": [0.0045, 0.045, 0.45, 4.6]}, "b": {"300 K": [0.016, 0.16, 1.6, 14], "600 K": [0.014, 0.14, 1.4, 13], "900 K": [0.012, 0.12, 1.2, 12]}, "c": {"300 K": [0.0056, 0.057, 0.58, 6.3], "600 K": [0.0066, 0.066, 0.66, 6.9], "900 K": [0.0067, 0.067, 0.67, 6.8]}}, "fermi_level_above_the_conduction_band_bottom_eV": {"300 K": [-0.14, -0.08, -0.01, 0.07], "600 K": [-0.34, -0.22, -0.09, 0.05], "900 K": [-0.55, -0.37, -0.19, 0.01]}, "conductivity_mass_in_electron_masses": {"300 K": [3.1, 3.1, 3.2, 3.5], "600 K": [3.4, 3.4, 3.4, 3.5], "900 K": [3.6, 3.6, 3.6, 3.6]}, "seebeck_mass_in_electron_masses": {"300 K": [4.5, 4.5, 4.5, 4.7], "600 K": [4.2, 4.2, 4.2, 4.0], "900 K": [3.8, 3.8, 3.7, 3.6]}, "highest_power_factor_over_relaxation_time_1e10_W_per_m_K2_s": {"300 K": 13, "600 K": 26, "900 K": 35}, "doping_at_that_power_factor_per_cm3": {"300 K": 8e+20, "600 K": 1e+21, "900 K": 1e+21}, "seebeck_coefficient_at_that_power_factor_microvolt_per_K": {"300 K": -142, "600 K": -181, "900 K": -212}, "gap_of_these_bands_eV": 4.14}, "ground_state": {"method": "r²SCAN+rVV10", "program": "dft", "energy_above_hull_meV_per_atom": 0, "magnetic_order": "none"}, "notes_on_the_results": {"notes": ["The bands are r²SCAN's, corrected by a fit to HSE06's own levels at 38 k-points. Near the edges the fit misses a point that is left out of it by about 5 meV, on average.", "The bands have a gap of 4.14 eV, against a gap of 3.58 eV in r²SCAN with spin–orbit coupling.", "Within 0.3 eV of their bottom, the conduction bands have minima at Γ (one valley), at the zone-boundary point k = (0.5, 0, 0) (one valley, 0.08 eV higher) and at the zone-boundary point k = (0.5, 0, 0.5) (one valley, shared by 2 bands, 0.27 eV higher). Here k is in the reciprocal axes of the conventional cell. Valleys with a barrier of under 15 meV between them count as one. Where two bands cross, the interpolation can make the crossing look like a valley.", "The sums count the calculated bands' states within 1.2 eV of the band edges, with BoltzTraP2's limit on the Fermi function's argument (fd._FD_XMAX) set to 60. For the second set, our script finds the mean squared velocity at each energy in bins of 0.005 meV, on up to eight randomly shifted k-meshes.", "BoltzTraP2 interpolated the bands from 927 k-points that symmetry leaves distinct, and misses further points near the edges by about 1 meV. The crystal's lattice planes lie up to 9.1 Å apart, so each k-point near a band edge was put on a line of 16 across the zone, at right angles to those planes. As a check, the sums were repeated with lines of half as many, and with a Fourier series that is smoother from one line to the next, each time with other random shifts. That changes the given tables of Seebeck coefficients and conductivities by 3% or less, with a coefficient's size taken as at least 86 μV/K and at most 500.", "The highest power factor is sought among the dopings of 10¹⁷ to 10²¹ per cm³ that give the coefficient the carriers' own sign, and leave the Fermi level within 0.5 eV of the gap. At 600 and 900 K it is still rising at one of those limits."]}, "run_times": {"this_property": ["r²SCAN single point, 2 runs (12 atoms): 5 s (45 k-points) and 9 s (120 k-points) on 4 vCPUs (AMD EPYC).", "r²SCAN single point with band energies, 3 runs (12 atoms, 45 k-points): from 5 s (bands at 59 k-points) to 7 s (bands at 69 k-points) on 16 vCPUs (AMD EPYC), summing to 18 s.", "r²SCAN single point with band energies (12 atoms, 45 k-points, bands at 10 k-points): 6 s on 4 vCPUs (AMD EPYC).", "r²SCAN+SOC single point with band energies, 7 runs (12 atoms, 45 k-points): from 10 s (bands at 8 k-points) to 39 s (bands at 77 k-points) on 16 vCPUs (AMD EPYC), summing to 2.3 min.", "Gaussian-process model of a hybrid's correction to the bands, 3 runs: 1 to 2 s each on 4 vCPUs (AMD EPYC), summing to 5 s.", "HSE06+SOC single point with band energies, 2 runs (12 atoms, 18 k-points, light settings): 87 s (bands at 12 k-points) and 1.9 min (bands at 18 k-points) on 16 vCPUs (AMD EPYC).", "r²SCAN+SOC single point with band energies, 7 runs (12 atoms, 45 k-points): from 25 s (bands at 102 k-points) to 92 s (bands at 103 k-points) on 16 vCPUs (Intel Xeon), summing to 6.8 min.", "BoltzTraP2, band interpolation and Boltzmann transport, 3 runs (12 atoms, 16 bands): from 18 s (495 irreducible k-points) to 22 s (927 irreducible k-points) on 4 vCPUs (AMD EPYC), summing to 59 s.", "BoltzTraP2, band interpolation and search for valleys (12 atoms, 16 bands, 215 irreducible k-points): 3 s on 4 vCPUs (AMD EPYC).", "Together these used 3.5 vCPU-hours."]}}